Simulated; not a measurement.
{"step": "Ta(NH3)F2* → Ta(NH2)(HF)F*", "face": "ε-TaN(10-11)", "about": "Part of a network of reactions for the thermal atomic layer deposition of TaN on itself. The slab was cut from the crystal at rev-vdW-DF2's lattice (a = 5.210, c = 2.913 Å), and is 9.2 Å thick, with its lowest 58% of atoms held and N outermost. In rev-vdW-DF2 it had the lowest surface energy of 12 endings with the film's own formula, of 4 low-index faces that aren't polar, each in its smallest cell. In rev-vdW-DF2's tests of this slab with Cl, CO and an adatom, a finer k-mesh than the energies' moved an energy of adsorption by up to 0.02 eV (0.7%), a wider cell (where the site was the same) by 0.006 eV (0.3%), and more held layers by 0.03 eV (1.1%), where the percentages are of those energies' mean size. Vibrations are taken on a rigid slab, so by the reduced mass the stretch of a bond to one of its N, other than H's, can be a quarter or more too low. The film is taken to be this form of the crystal, though it may grow in another, or be amorphous.", "method": "Plane-wave PAW DFT in our DFT code. rev-vdW-DF2 made the structures and vibrations, from starts that learned potentials proposed, and r²SCAN+rVV10, optB88-vdW and RPBE are single points on those structures. optB88-vdW is close kin to rev-vdW-DF2, so their agreement shows little, and RPBE has no dispersion, so it binds large fragments too weakly. A star marks what is adsorbed. Each fragment is alone in its cell on a clean face, where a film that grows is crowded and rough. Energies are electronic, with no zero-point energy unless they say so. The slab is Ta48N48, with its lowest 56 atoms held, in a cell of 1.12 nm² by 25 Å, with a dipole correction. Its k-mesh is 2×2 shifted for structures and 3×3 shifted for energies, which are extrapolated from a Gaussian smearing of 0.2 eV. Each energy had a search for lower electronic states. rev-vdW-DF2's also tested for a magnet, and the other methods have spin only where it found one. Wavenumbers are with the slab held still, so by the reduced mass the stretch of a bond to one of its atoms is too low, by up to about half where that atom is much the lighter. Reactants and products are each at their lowest found, and apart, from runs that aren't among those timed here. Atoms count as bonded within 1.22 times the sum of their covalent radii plus 0.1 Å, and hollows of different stacking aren't told apart.", "search": "The learned potential PET-MAD began 18 scans and 40 guesses with the bonds half made, and refined the lowest, which it also tried at 24 other places. Another learned potential climbed from 32 copies of the lowest tops. DFT tried 1 of the lowest paths, and a lower one may exist. Moves between sites and conformers are taken to be faster than the step. One calculator jumped between all these structures, which is the likely cause of any warning on its trajectory's energy.", "known_errors": ["Against 15 barriers of small molecules on Ru, Rh, Ir and NiAl, derived from measurements (three are those of functionals that match molecular beams, one of them RPBE), the mean absolute error was 0.41 eV (46% of the mean size) in rev-vdW-DF2, 0.50 (55%) in r²SCAN+rVV10, 0.35 (39%) in optB88-vdW and 0.16 (18%) in RPBE. On average rev-vdW-DF2 put the 7 from the gas 0.56 eV (77%) too low, the 5 splittings on the surface 0.29 eV (31%) too low and the 3 recombinations 0.28 eV (22%) too high. In rev-vdW-DF2, 29 differences between them of over 0.2 eV (0.87 on average) were 58% off, and 86% had the right sign. So rev-vdW-DF2 missed our pass mark (0.2 eV and 25%, with differences under 50% off and 85% right in sign). RPBE met it. Trends between faces are barely tested. No measured case had a halogen, a precursor or a large ligand, or was on Mo or a silicide.", "In all 26 whole reactions that were checked against tabulated enthalpies (of metal halides, carbonyls and RuO₄), all four methods put the way from the gaseous precursor to the film too far uphill, by a mean 1.6 to 1.9 eV a molecule (47% to 57% of the mean size). Their spread doesn't show this error, and how it's shared among the steps is unknown.", "A random 162 steps were searched again on PET-MAD alone, about three times as hard and from another seed. In rev-vdW-DF2 its top was over 0.1 eV lower (about 14% of a typical barrier) in 24, and that much higher in 11. Only 10 of the lower ones were converged saddles that lead to the products, and those were at most 0.5 eV lower.", "As a test of the program alone, VASP made r²SCAN+rVV10 single points on the same structures for 1099 steps of smaller fragments without spin. Its barriers differed from our DFT code's by a mean 0.004 eV (0.6% of their mean size), and by at most 0.03."], "outcome": "On the lowest proposed path DFT couldn't converge this step's saddle, so the barrier is only an estimate, which may be too high or too low. The top is no stationary point: DFT relaxed it with its reacting coordinates held where PET-MAD's path was highest, and with springs on any other bond within the adsorbate that was about to part. ", "reaction_energy_eV": {"rev-vdW-DF2": 1.2, "r²SCAN+rVV10": 1.31, "optB88-vdW": 1.27, "RPBE": 1.18, "range": "0.13 eV, 10% of their mean size (0.11 eV without RPBE)", "signs": "agree"}, "in_rev-vdW-DF2": {"apart": {"Ta(NH3)F2*": "Ta to 2 N and 4 Ta; F to 1 Ta", "Ta(NH2)(HF)F*": "Ta to 2 N and 4 Ta; N to 1 Ta"}, "at_the_top": {"bonds_to_the_slab_Å": {"Ta1–N(s)": [1.98, 2.14], "Ta1–Ta(s)": [2.84, 3.08, 3.16, 3.4], "F2–Ta(s)": [2.38], "N4–Ta(s)": [2.55]}, "own_bonds_Å": {"Ta1–F2": 2.52, "Ta1–F3": 1.91, "Ta1–N4": 2.17, "N4–H5": 1.03, "F2–H6": 1.0, "N4–H7": 1.03}, "bader_charge_e": 0.49, "bader_charges_e": {"Ta1": 1.83, "F2": -0.75, "F3": -0.68, "N4": -1.33, "H5": 0.41, "H6": 0.66, "H7": 0.36}, "work_function_eV": {"clean": 4.28, "with_it": 4.31}, "d_band_centre_of_the_bonded_atoms_when_clean_eV": 0.95, "largest_move_of_a_slab_atom_Å": 0.16, "wavenumbers_cm-1": "448i 67 105 106 136 148 157 181 192 262 399 485 555 607 701 801 888 1553 2669 3299 3360", "structure_Å": "Ta1 0.00 0.00 1.08; F2 2.28 0.89 1.72; F3 -0.10 -0.70 2.86; N4 0.19 2.08 1.65; H5 -0.59 2.75 1.59; H6 1.83 1.76 1.51; H7 0.61 2.27 2.58; Ta(s) -1.56 0.23 -1.27; Ta(s) 0.44 2.81 -0.78; Ta(s) 0.45 -2.44 -0.86; N(s) 0.52 0.76 -0.84; Ta(s) 2.64 0.12 -0.50; N(s) -1.08 -1.37 0.13"}}, "notes": ["Past the top further bonds part, to give Ta(NH2)F* + HF*, so the path doesn't end at the equation's products, and any backward rate follows only from detailed balance."], "run_times": ["a search for a fragment's poses with the learned potential PET-MAD (103 atoms): 498 s on 16 vCPUs (AMD EPYC).", "a search for a step's saddles with the learned potential PET-MAD (103 atoms): 2,922 s on 16 vCPUs (AMD EPYC).", "rev-vdW-DF2 search for a saddle and its ends in our DFT code, with the learned potential PET-MAD choosing the steps (103 atoms): 14,692 s on 16 vCPUs (Intel Xeon).", "rev-vdW-DF2 relaxation of a slab in our DFT code (96 atoms): 72 s on 16 vCPUs (AMD EPYC).", "rev-vdW-DF2 single point on a slab in our DFT code, with a search for lower electronic states, 3 runs (96 to 103 atoms): 51 to 1,028 s each on 16 vCPUs (AMD EPYC, Intel Xeon).", "r²SCAN+rVV10 single point on a slab in our DFT code, with a search for lower electronic states, 2 runs (96 to 103 atoms): 277 to 514 s each on 16 vCPUs (AMD EPYC, Intel Xeon).", "optB88-vdW single point on a slab in our DFT code, with a search for lower electronic states, 2 runs (96 to 103 atoms): 78 to 92 s each on 16 vCPUs (AMD EPYC).", "RPBE single point on a slab in our DFT code, with a search for lower electronic states, 2 runs (96 to 103 atoms): 78 to 153 s each on 16 vCPUs (AMD EPYC, Intel Xeon).", "searches for saddles and their ends with a learned potential, and not DFT (103 atoms): 44 s on one shared H100.", "rev-vdW-DF2 force constants of an adsorbate by finite differences in our DFT code, 2 runs (103 atoms): 521 to 1,059 s each on 16 vCPUs (AMD EPYC)."]}